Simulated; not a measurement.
{"formula": "VW3Cr4", "space_group": "P4/mmm", "property": "optical response and colour of a metal", "method": {"name": "r²SCAN", "program": "dft", "known_error": "In our tests on 21 metals, its reflectance near 633 nm missed the measured one by 4 percentage points in the median, but by 19 to 28 in copper, TiN and AuAl₂, and in an earlier test by 38 in VN."}, "notes": ["The spectrum is that of independent particles, without local fields or spin–orbit coupling. The free electrons' damping isn't calculated, but taken as 0.1 eV. The transitions between bands are smeared by 0.1 eV, and their lifetimes, which would smooth peaks and dips, are left out.", "A reflectance is a flat surface's at normal incidence, and the colour is that of its mirror reflection in daylight. They and ε are means over polarisations. The film is free-standing and has that mean ε, and the sunlight is AM1.5G. The sphere is far smaller than the wavelength, and a value for a range is a mean over photon energy.", "These are the figures of the magnetic order that is given, and can change much with that order. The plasma energy and colour can be far off if the moments are false.", "The lowest plasmon is taken as the first energy at which ε₁ rises through zero with an ε₂ under 2, or under 5 if that zero is sharp.", "The remaining notes are on the crystal's structure and ground state.", "r²SCAN puts the magnetic metals Cr, Fe and Co too low in energy beside many of their compounds, so one that has been made can seem unstable, most of all where that element is among its competing phases.", "r²SCAN can give a metal moments that are too large, or that the real one lacks, and can choose the wrong order."], "values": {"unscreened_plasma_energy_of_free_electrons_eV": 5.12, "least_unscreened_plasma_energy_over_polarisations_eV": 4.77, "polarisation_of_plasmon_and_onset": "none, as they are those of the mean ε", "lowest_plasmon_eV": null, "interband_onset_eV": null, "reflectance_percent": {"450 nm": 58, "550 nm": 59, "633 nm": 61, "650 nm": 61}, "permittivity_at_633_nm": {"ε1": 5.6, "ε2": 36}, "interband_ε2": {"0.5 eV": 41, "0.75 eV": 27, "1 eV": 30, "1.25 eV": 32, "1.5 eV": 35, "2 eV": 35, "3 eV": 26, "5 eV": 19}, "colour_CIELAB": {"L*": 82, "a*": 0, "b*": 1, "C*": 1}, "sunlight_absorbed_by_an_opaque_piece_percent": 39, "daylight_through_a_10_nm_film_percent": 12, "width_of_hyperbolic_range_eV": 0.0, "absorption_of_a_small_sphere_in_water_um2_per_um3": {"400 to 700 nm": 8.3, "700 to 1350 nm": 3.3}, "mean_interband_ε2_from_800_to_2500_nm": 31}, "structure": {"cell": {"a": 2.998, "c": 11.954}, "sites": [["V", "1a", 0, 0, 0], ["W", "1b", 0, 0, 0.5], ["W", "2g", 0, 0, 0.2473], ["Cr", "2h", 0.5, 0.5, 0.1217], ["Cr", "2h", 0.5, 0.5, 0.374]], "relaxed_in": "r²SCAN", "starting_structure": "a calculated one from the Alexandria database"}, "ground_state": {"method": "r²SCAN", "program": "dft", "energy_above_hull_meV_per_atom": 143, "magnetic_order": "ferrimagnetic"}, "notes_on_the_results": {"notes": ["The free electrons' plasma energy is 5.12 eV (5.3 across c and 4.8 along c). The mean ε₁ first rises through zero at 0.88 eV, but with an ε₂ of 32 that is too damped to count as a plasmon. The mean ε has no plasmon up to 24 eV.", "Up to 8 eV, the mean ε₂ of the transitions between bands has a local peak of 41 at 1.7 eV. It is already over 1 at 0.3 eV, the lowest energy that is looked at, so no onset is given.", "The absorption of a small sphere of it in water has no strong, clear peak between 0.5 and 5 eV, but rises to 26 μm² per μm³ by 5 eV. The sphere's plasmon needs ε₁ near −3.5 and a small ε₂."]}, "run_times": {"this_property": ["r²SCAN single point with independent-particle optics (8 atoms, 864 k-points, 432-point k-mesh for the optics, 133 bands, k·p interpolation between the k-points, spin-polarised): 3.5 min on 4 vCPUs (AMD EPYC)."]}}